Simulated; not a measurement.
{"formula": "CrMn2SbN", "space_group": "P4/mmm", "property": "altermagnetism and spin splitting", "method": {"name": "r²SCAN", "program": "dft", "known_error": "Its classing of a given order agreed with a second analysis for all 137 antiferromagnets in our tests, so it is as sure as the calculated order and structure."}, "notes": ["The values leave out spin–orbit coupling.", "The remaining notes are on the crystal's structure and ground state.", "r²SCAN can give a metal moments that are too large, or that the real one lacks, and can choose the wrong order.", "r²SCAN's large moments on Mn made several metals' volumes over 5% too large in our tests."], "caution": "The crystal's structure or ground state is in some doubt; see the notes after the results.", "structure": {"cell": {"a": 4.154, "c": 4.207}, "sites": [["Cr", "1a", 0, 0, 0], ["Mn", "2e", 0, 0.5, 0.5], ["Sb", "1c", 0.5, 0.5, 0], ["N", "1b", 0, 0, 0.5]], "relaxed_in": "r²SCAN", "starting_structure": "a calculated one from the Alexandria database"}, "values": {"is_altermagnet": false, "largest_spin_moment_within_a_sphere_μB": 3.54}, "ground_state": {"method": "r²SCAN", "program": "dft", "energy_above_hull_meV_per_atom": 86, "magnetic_order": "antiferromagnetic"}, "notes_on_the_results": {"notes": ["In the calculated order, spins are opposed in all of the Mn–Mn pairs at 2.94 Å and in half of the Cr–Mn pairs at 2.96 Å. The real crystal's pattern can be another.", "It isn't an altermagnet, since a translation takes one spin's atoms to the other's, which makes the two spins' bands the same at every k-point. None of the orders that were searched is one.", "The remaining notes are on the crystal's structure and ground state.", "In its magnetic order, a distortion shifts atoms by up to 0.09 Å, which is averaged out in the structure that is given."]}}